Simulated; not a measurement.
{"formula": "Hg3CrSe2F6", "space_group": "P-3m1", "property": "magnetic ground state among collinear orders", "method": {"name": "r²SCAN+U+rVV10 (U = 1 eV on Cr)", "program": "dft", "known_error": "On oxides and halides with a U in our tests, it told rightly whether a magnet has a net moment or is an antiferromagnet in 158 of 184, missed measured ordered moments by 0.3 μB on average, and gave an order to 10 of 11 that really have none. Its competing phases and elements may have used any of our builds. Put on one zero, their energies agreed within 0.13 meV per atom in nine of ten, but about one magnetic run in fifty ended in another state."}, "notes": ["The moments are spins alone, and a site's is that within a sphere whose radius is about 0.4 of its atom's shortest bond.", "The values with spin–orbit coupling rest on a further run, with no atom moved and the spins started along c. All the others leave it out.", "In our tests on five chlorides and bromides, the gap in r²SCAN with a U was up to 1.5 eV too narrow. We have tested no fluoride, whose gap may be several eV too narrow."], "caution": "Some of these results are doubtful; see the notes after them.", "structure": {"cell": {"a": 7.54, "c": 4.481}, "sites": [["Hg", "3e", 0.5, 0, 0], ["Cr", "1b", 0, 0, 0.5], ["Se", "2d", "1/3", "2/3", 0.2661], ["F", "6i", 0.1155, 0.8845, 0.2701]], "relaxed_in": "r²SCAN+U+rVV10 (U = 1 eV on Cr)", "starting_structure": "a calculated one, made by putting other elements into a structure from the Materials Project or the Crystallography Open Database and relaxing it with the learned potential PET-OMat"}, "values": {"magnetic_order": "ferromagnetic", "kind_of_order_is_decided_in_this_method": false, "net_moment_μB_per_formula_unit": 2.0, "magnetisation_T": 0.11, "site_moments_μB": {"Cr": 1.63}, "with_spin_orbit": {"sizes_of_spin_moments_μB": {"Cr": 1.63}, "net_spin_moment_μB_per_formula_unit": 2.0}, "without_it_on_the_same_k_points": {"sizes_of_spin_moments_μB": {"Cr": 1.63}, "net_spin_moment_μB_per_formula_unit": 2.0}, "list_of_orders": [{"order": "spins opposed in all of the Cr–Cr pairs at 4.48 Å and none at 7.54 Å", "energy_meV_per_magnetic_atom": -0.2}, {"order": "parallel spins", "energy_meV_per_magnetic_atom": 0}, {"order": "spins opposed in all of the Cr–Cr pairs at 4.48 Å and 2/3 at 7.54 Å", "energy_meV_per_magnetic_atom": 0.0}, {"order": "spins opposed in none of the Cr–Cr pairs at 4.48 Å and 2/3 at 7.54 Å", "energy_meV_per_magnetic_atom": 0.1}]}, "ground_state": {"method": "r²SCAN+U+rVV10", "program": "dft", "energy_above_hull_meV_per_atom": 83}, "notes_on_the_results": {"notes": ["By their coarse meshes of k-points, the list's energies can be several meV off.", "The lowest orders that were compared lie within 1 meV per magnetic atom of each other, so in this method the crystal would order only below about 10 K, if at all, unless other pairs of spins couple more strongly.", "The magnetic order is undecided, since the lowest states are too close to rank with confidence. One of them has opposed spins and no net moment, and the values are for another.", "No state is clearly lower than this one, of those found from nine collinear starts. The list's distances and energies, per Cr, are from rougher runs with fewer k-points, on the structure relaxed from parallel spins. With the full k-points, and relaxed only where that promised a gain, the best other state lies 0.2 meV per Cr lower. That is so slight that parallel spins are shown by convention. The gap depends on the order: in r²SCAN+U+rVV10 and on the same k-points, another state, with opposed spins and no net moment, has a gap that is 0.21 eV wider. The list leaves out the state without moments, which lies at +2041.", "The electrons with a U may settle in several states, and this is the lowest that a search found in this cell."]}}